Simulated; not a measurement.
{"pair": "Cl–Ni", "atomic_numbers": [17, 28], "series": ["Short-range repulsion between Cl and another atom", "Short-range repulsion between Ni and another atom"], "about": "The energy of two neutral atoms as they're pushed together, over that of the separate atoms in the same method. It sets how an ion scatters and slows in plasma etching, sputtering and implantation. Each value is that of the lowest electronic state found with the nuclei at rest. A real collision can be too fast to stay in that state, and can eject electrons, and in a solid the neighbours change the last few eV.", "method": "All-electron calculations in PySCF, spin-unrestricted, with scalar relativity (spin-free X2C), Gaussian nuclei, density fitting and no spin–orbit coupling. The basis is Dyall's uncontracted all-electron triple-zeta one, to which we added even-tempered diffuse functions, and d and f functions in its gaps. It has no counterpoise correction. Of the functionals, r²SCAN is the main one, and only ωB97M-V has a term for dispersion.", "search": "At each distance r²SCAN searched the spins and the numbers of filled σ, π, δ and φ orbitals, in the like double-zeta basis, with real orbitals and the symmetry C2v. It moved one electron at a time, tried the neighbouring distances' configurations and orbitals, and tried opposite spins on the two atoms. The other methods ranked up to twelve of its configurations within 2 eV of its lowest, in that basis. Its own lowest few and each of theirs were then run in the triple-zeta basis, where each method gives its lowest. They all start from r²SCAN's orbitals, so they can miss a state that it puts higher or lacks, as where Hartree–Fock would part the two spins further, or slide into another of the same symmetry. No solution's stability was tested, so one may be a saddle point, and too high. For each free atom, up to eight within 2 eV were run in every method. A d-block atom was also run from every high-spin filling of its s and d orbitals, and of their hybrids. Under about 100 eV, Hartree–Fock then made a like search of its own for the pair, and gives the lower of its two results. MP2 and CCSD(T) weren't run on that search's states.", "correlated_methods": "CCSD(T) is unrestricted MP2 in the triple-zeta basis, plus the difference between CCSD(T) and MP2 in the double-zeta one, without its highest empty orbitals. For the pair it's the lowest over the configurations that are lowest in r²SCAN, ωB97M-V or MP2. A run with an amplitude over 0.6 has broken down, and isn't counted, for the pair or for an atom. CCSD(T) also needs the same Hartree–Fock determinant in both bases. So under 100 eV it isn't given where a jump in the difference between their MP2 correlation energies suggests otherwise, as at about 0.2% of points. MP2 and CCSD(T) correlate the outer 33 of the 45 electrons, and are given only at distances where a gap still lies between those and the rest. In MP2 tests of four heavy pairs that freeze shallow shells, that raised the repulsion by up to 4% at 20 to 110 eV, and by up to 16% at a few eV.", "formulas": "ZBL, Kr–C and Molière aren't calculations of this pair. They're the general screened Coulomb formulas that simulators of sputtering and implantation use, with the last two on Firsov's screening length, as in SDTrimSP's manual (Mutzke et al., report IPP 2019-02).", "numerical_checks": "A sample of 89 pairs was searched again, about twice as widely. Atoms with open d shells are the hardest to search, and there is one such atom in 39 of those pairs, and two in 14. Of the sample's 1845 distances, the second search was over 0.05 eV lower at 5 (at worst by 0.08 eV, for Mg–La at 2.2 Å, or 4% of its energy of 2.11 eV), and the first at 4 (at worst by 0.12 eV, for Br–Zr at 2 Å, or 7.1% of its energy of -1.67 eV). At 24 test geometries of 12 pairs, a much finer grid, exact integrals on the same density, and dropping fewer nearly dependent functions each moved r²SCAN's repulsion by at most 0.004 eV, and at most 0.7%.", "lab_check": "This sort of pair hasn't been checked against measurements, which we have only for pairs of noble gases. Pairs of noble gases missed our check against 26 curves of 14 pairs, which were fitted to the scattering of fast beams between 1954 and 1974, and mostly come from one review (Leonas, Sov. Phys. Usp. 15, 266 (1973)). At the middles of those curves, from 0.4 to 78 eV, r²SCAN's closest approach is off by a mean 5.4% (the mark was 5%, the signed mean is +3.7% and the worst 13%), CCSD(T)'s by 5.4% and the ZBL formula's by 9.7%. In its changes between pairs, of a mean 0.61 Å, r²SCAN is off by 21% (the mark was a third), with the right sign in 219 of the 222 over 0.1 Å.", "doubts": ["Some of these results are doubtful; see the notes after them."], "free_atoms_in_r²SCAN": {"Cl": {"spin": 1, "highest_filled_level_eV": -8.44}, "Ni": {"spin": 2, "highest_filled_level_eV": -5.01}}, "energies_eV": [{"distance_Å": 0.2, "r²SCAN": 9026.1, "LDA": 9008.1, "PBE0": 9022.3, "ωB97M-V": 9026.8, "Hartree–Fock": 9033.0, "MP2": 9028.9, "CCSD(T)": 9028.3, "ZBL": 8870.4, "Kr–C": 8986.2, "Molière": 8696.9}, {"distance_Å": 0.25, "r²SCAN": 5637.1, "LDA": 5623.0, "PBE0": 5633.8, "ωB97M-V": 5637.7, "Hartree–Fock": 5640.5, "MP2": 5638.2, "CCSD(T)": 5637.2, "ZBL": 5510.6, "Kr–C": 5653.3, "Molière": 5568.0}, {"distance_Å": 0.3, "r²SCAN": 3665.9, "LDA": 3653.9, "PBE0": 3664.0, "ωB97M-V": 3667.3, "Hartree–Fock": 3672.3, "MP2": 3668.3, "CCSD(T)": 3667.9, "ZBL": 3620.5, "Kr–C": 3762.2, "Molière": 3804.3}, {"distance_Å": 0.35, "r²SCAN": 2453.4, "LDA": 2443.1, "PBE0": 2451.8, "ωB97M-V": 2454.6, "Hartree–Fock": 2458.6, "MP2": 2454.9, "CCSD(T)": 2454.7, "ZBL": 2479.3, "Kr–C": 2605.0, "Molière": 2721.3}, {"distance_Å": 0.4, "r²SCAN": 1702.2, "LDA": 1693.4, "PBE0": 1700.7, "ωB97M-V": 1703.2, "Hartree–Fock": 1705.9, "MP2": 1703.3, "CCSD(T)": 1702.9, "ZBL": 1753.8, "Kr–C": 1858.5, "Molière": 2012.1}, {"distance_Å": 0.45, "r²SCAN": 1225.1, "LDA": 1217.6, "PBE0": 1223.9, "ωB97M-V": 1226.1, "Hartree–Fock": 1228.3, "MP2": 1226.1, "CCSD(T)": 1225.7, "ZBL": 1273.4, "Kr–C": 1357.8, "Molière": 1524.3}, {"distance_Å": 0.5, "r²SCAN": 910.2, "LDA": 903.8, "PBE0": 909.4, "ωB97M-V": 911.2, "Hartree–Fock": 913.7, "MP2": 911.2, "CCSD(T)": 910.9, "ZBL": 944.7, "Kr–C": 1011.6, "Molière": 1176.0}, {"distance_Å": 0.6, "r²SCAN": 510.0, "LDA": 505.2, "PBE0": 509.9, "ωB97M-V": 511.3, "Hartree–Fock": 515.2, "MP2": 510.3, "CCSD(T)": 510.9, "ZBL": 547.2, "Kr–C": 588.7, "Molière": 727.6}, {"distance_Å": 0.7, "r²SCAN": 277.1, "LDA": 273.5, "PBE0": 277.3, "ωB97M-V": 278.2, "Hartree–Fock": 281.6, "MP2": 276.7, "CCSD(T)": 277.5, "ZBL": 333.8, "Kr–C": 360.1, "Molière": 466.3}, {"distance_Å": 0.8, "r²SCAN": 155.8, "LDA": 152.8, "PBE0": 156.0, "ωB97M-V": 156.8, "Hartree–Fock": 160.3, "MP2": 155.2, "CCSD(T)": 156.1, "ZBL": 211.6, "Kr–C": 228.9, "Molière": 306.0}, {"distance_Å": 0.9, "r²SCAN": 91.89, "LDA": 89.17, "PBE0": 92.16, "ωB97M-V": 92.77, "Hartree–Fock": 96.7, "MP2": 91.08, "CCSD(T)": 92.17, "ZBL": 138.2, "Kr–C": 149.9, "Molière": 204.2}, {"distance_Å": 1.0, "r²SCAN": 56.38, "LDA": 53.86, "PBE0": 56.63, "ωB97M-V": 57.13, "Hartree–Fock": 61.56, "MP2": 55.31, "CCSD(T)": 56.69, "ZBL": 92.42, "Kr–C": 100.5, "Molière": 138.1}, {"distance_Å": 1.1, "r²SCAN": 34.76, "LDA": 32.39, "PBE0": 35.21, "ωB97M-V": 35.68, "Hartree–Fock": 40.78, "MP2": 33.77, "CCSD(T)": 35.3, "ZBL": 63.07, "Kr–C": 68.57, "Molière": 94.36}, {"distance_Å": 1.2, "r²SCAN": 20.69, "LDA": 18.51, "PBE0": 21.17, "ωB97M-V": 21.57, "Hartree–Fock": 26.98, "MP2": 19.98, "CCSD(T)": 21.3, "ZBL": 43.8, "Kr–C": 47.48, "Molière": 65.01}, {"distance_Å": 1.3, "r²SCAN": 11.47, "LDA": 9.461, "PBE0": 11.94, "ωB97M-V": 12.27, "Hartree–Fock": 17.5, "MP2": 10.99, "CCSD(T)": 12.08, "ZBL": 30.89, "Kr–C": 33.26, "Molière": 45.1}, {"distance_Å": 1.4, "r²SCAN": 5.422, "LDA": 3.593, "PBE0": 5.859, "ωB97M-V": 6.126, "Hartree–Fock": 10.89, "MP2": 5.255, "CCSD(T)": 5.994, "ZBL": 22.1, "Kr–C": 23.51, "Molière": 31.48}, {"distance_Å": 1.5, "r²SCAN": 1.522, "LDA": -0.131, "PBE0": 1.896, "ωB97M-V": 2.104, "Hartree–Fock": 6.374, "MP2": 1.391, "CCSD(T)": 2.013, "ZBL": 16.02, "Kr–C": 16.74, "Molière": 22.08}, {"distance_Å": 1.6, "r²SCAN": -0.93, "LDA": -2.413, "PBE0": -0.629, "ωB97M-V": -0.476, "Hartree–Fock": 3.37, "CCSD(T)": -0.53, "ZBL": 11.76, "Kr–C": 12.0, "Molière": 15.56}, {"distance_Å": 1.8, "r²SCAN": -3.255, "LDA": -4.434, "PBE0": -3.091, "ωB97M-V": -3.078, "Hartree–Fock": -0.509, "MP2": -3.461, "CCSD(T)": -3.002, "ZBL": 6.539, "Kr–C": 6.249, "Molière": 7.814}], "closest_approach": {"about": "The turning point of a head-on collision with that energy in the centre-of-mass frame, by interpolating each method's energies.", "values": [{"energy_eV": 1, "distance_Å": {"r²SCAN": 1.518, "LDA": 1.464, "PBE0": 1.53, "ωB97M-V": 1.537, "Hartree–Fock": 1.689, "MP2": 1.513, "CCSD(T)": 1.534, "ZBL": 2.537, "Kr–C": 2.385, "Molière": 2.417}, "formulas'_errors_in_%_of_r²SCAN's_distance": {"ZBL": 67.1, "Kr–C": 57.1, "Molière": 59.3}, "of_the_methods_but_Hartree–Fock": {"spread_in_%_of_r²SCAN's_distance": 4.8, "against_ZBL": "all stop the atoms closer together"}}, {"energy_eV": 3, "distance_Å": {"r²SCAN": 1.457, "LDA": 1.413, "PBE0": 1.467, "ωB97M-V": 1.474, "Hartree–Fock": 1.613, "MP2": 1.453, "CCSD(T)": 1.471, "ZBL": 2.088, "Kr–C": 2.031, "Molière": 2.084}, "formulas'_errors_in_%_of_r²SCAN's_distance": {"ZBL": 43.4, "Kr–C": 39.4, "Molière": 43.1}, "of_the_methods_but_Hartree–Fock": {"spread_in_%_of_r²SCAN's_distance": 4.1, "against_ZBL": "all stop the atoms closer together"}}, {"energy_eV": 10, "distance_Å": {"r²SCAN": 1.321, "LDA": 1.293, "PBE0": 1.328, "ωB97M-V": 1.332, "Hartree–Fock": 1.417, "MP2": 1.315, "CCSD(T)": 1.33, "ZBL": 1.654, "Kr–C": 1.655, "Molière": 1.728}, "formulas'_errors_in_%_of_r²SCAN's_distance": {"ZBL": 25.2, "Kr–C": 25.3, "Molière": 30.8}, "of_the_methods_but_Hartree–Fock": {"spread_in_%_of_r²SCAN's_distance": 3.0, "against_ZBL": "all stop the atoms closer together"}}, {"energy_eV": 30, "distance_Å": {"r²SCAN": 1.129, "LDA": 1.114, "PBE0": 1.132, "ωB97M-V": 1.135, "Hartree–Fock": 1.175, "MP2": 1.123, "CCSD(T)": 1.133, "ZBL": 1.309, "Kr–C": 1.329, "Molière": 1.413}, "formulas'_errors_in_%_of_r²SCAN's_distance": {"ZBL": 15.9, "Kr–C": 17.7, "Molière": 25.2}, "of_the_methods_but_Hartree–Fock": {"spread_in_%_of_r²SCAN's_distance": 1.9, "against_ZBL": "all stop the atoms closer together"}}, {"energy_eV": 100, "distance_Å": {"r²SCAN": 0.883, "LDA": 0.878, "PBE0": 0.884, "ωB97M-V": 0.885, "Hartree–Fock": 0.893, "MP2": 0.882, "CCSD(T)": 0.884, "ZBL": 0.98, "Kr–C": 1.001}, "formulas'_errors_in_%_of_r²SCAN's_distance": {"ZBL": 10.9, "Kr–C": 13.3, "Molière": 22.8}, "of_the_methods_but_Hartree–Fock": {"spread_in_%_of_r²SCAN's_distance": 0.8, "against_ZBL": "all stop the atoms closer together"}}, {"energy_eV": 300, "distance_Å": {"r²SCAN": 0.687, "LDA": 0.685, "PBE0": 0.687, "ωB97M-V": 0.687, "Hartree–Fock": 0.689, "MP2": 0.686, "CCSD(T)": 0.687, "ZBL": 0.723, "Kr–C": 0.739, "Molière": 0.805}, "formulas'_errors_in_%_of_r²SCAN's_distance": {"ZBL": 5.3, "Kr–C": 7.7, "Molière": 17.2}, "of_the_methods_but_Hartree–Fock": {"spread_in_%_of_r²SCAN's_distance": 0.4, "against_ZBL": "all stop the atoms closer together"}}, {"energy_eV": 1000, "distance_Å": {"r²SCAN": 0.484, "LDA": 0.4829, "PBE0": 0.4839, "ωB97M-V": 0.4842, "Hartree–Fock": 0.4846, "MP2": 0.4842, "CCSD(T)": 0.4841, "ZBL": 0.4902, "Kr–C": 0.502, "Molière": 0.533}, "formulas'_errors_in_%_of_r²SCAN's_distance": {"ZBL": 1.3, "Kr–C": 3.7, "Molière": 10.1}, "of_the_methods_but_Hartree–Fock": {"spread_in_%_of_r²SCAN's_distance": 0.3, "against_ZBL": "all stop the atoms closer together"}}, {"energy_eV": 3000, "distance_Å": {"r²SCAN": 0.3245, "LDA": 0.324, "PBE0": 0.3244, "ωB97M-V": 0.3245, "Hartree–Fock": 0.3247, "MP2": 0.3245, "CCSD(T)": 0.3245, "ZBL": 0.3242, "Kr–C": 0.3302, "Molière": 0.3349}, "formulas'_errors_in_%_of_r²SCAN's_distance": {"ZBL": -0.1, "Kr–C": 1.8, "Molière": 3.2}, "of_the_methods_but_Hartree–Fock": {"spread_in_%_of_r²SCAN's_distance": 0.2, "against_ZBL": "they disagree on the sign"}}]}, "momentum_transfer_cross_section": {"about": "The classical scattering integral of 1 − cos θ over the impact area, at that energy in the centre-of-mass frame, by our own quadrature. A calculated curve counts only where it's positive, so the pair's attraction is left out. The nuclear stopping is the energy that the moving atom loses to one at rest, integrated over the impact area, and so is that area times half its loss in a head-on collision. It's for the elements' mean masses, and leaves out electronic stopping.", "values": [{"energy_eV": 100, "area_Å²": {"r²SCAN": 2.91, "LDA": 2.86, "PBE0": 2.91, "ωB97M-V": 2.92, "Hartree–Fock": 3.01, "MP2": 2.89, "CCSD(T)": 2.91, "ZBL": 3.62, "Kr–C": 3.78, "Molière": 4.38}, "formulas'_errors_in_%_of_r²SCAN's_area": {"ZBL": 24.4, "Kr–C": 29.9, "Molière": 50.6}, "nuclear_stopping": {"Cl on Ni": {"energy_in_the_laboratory_eV": 160, "eV_Å²": {"r²SCAN": 219.0, "ZBL": 272.0}}, "Ni on Cl": {"energy_in_the_laboratory_eV": 266, "eV_Å²": {"r²SCAN": 362.0, "ZBL": 451.0}}}}, {"energy_eV": 300, "area_Å²": {"r²SCAN": 1.77, "LDA": 1.75, "PBE0": 1.77, "ωB97M-V": 1.77, "Hartree–Fock": 1.78, "MP2": 1.76, "CCSD(T)": 1.77, "ZBL": 2.04, "Kr–C": 2.13, "Molière": 2.53}, "formulas'_errors_in_%_of_r²SCAN's_area": {"ZBL": 15.3, "Kr–C": 20.8, "Molière": 43.2}, "nuclear_stopping": {"Cl on Ni": {"energy_in_the_laboratory_eV": 481, "eV_Å²": {"r²SCAN": 399.0, "ZBL": 460.0}}, "Ni on Cl": {"energy_in_the_laboratory_eV": 797, "eV_Å²": {"r²SCAN": 661.0, "ZBL": 762.0}}}}, {"energy_eV": 1000, "area_Å²": {"r²SCAN": 0.946, "LDA": 0.942, "PBE0": 0.946, "ωB97M-V": 0.947, "Hartree–Fock": 0.948, "MP2": 0.947, "CCSD(T)": 0.947, "ZBL": 0.983, "Kr–C": 1.03, "Molière": 1.2}, "formulas'_errors_in_%_of_r²SCAN's_area": {"ZBL": 3.9, "Kr–C": 9.0, "Molière": 26.6}, "nuclear_stopping": {"Cl on Ni": {"energy_in_the_laboratory_eV": 1604, "eV_Å²": {"r²SCAN": 713.0, "ZBL": 740.0}}, "Ni on Cl": {"energy_in_the_laboratory_eV": 2656, "eV_Å²": {"r²SCAN": 1180.0, "ZBL": 1230.0}}}}, {"energy_eV": 3000, "area_Å²": {"r²SCAN": 0.449, "LDA": 0.448, "PBE0": 0.449, "ωB97M-V": 0.449, "Hartree–Fock": 0.449, "MP2": 0.449, "CCSD(T)": 0.449, "ZBL": 0.455, "Kr–C": 0.475, "Molière": 0.513}, "formulas'_errors_in_%_of_r²SCAN's_area": {"ZBL": 1.2, "Kr–C": 5.8, "Molière": 14.2}, "nuclear_stopping": {"Cl on Ni": {"energy_in_the_laboratory_eV": 4812, "eV_Å²": {"r²SCAN": 1010.0, "ZBL": 1030.0}}, "Ni on Cl": {"energy_in_the_laboratory_eV": 7967, "eV_Å²": {"r²SCAN": 1680.0, "ZBL": 1700.0}}}}]}, "electronic_states": {"about": "In r²SCAN. The screening is the energy as a share of the bare nuclei's repulsion. The spin is the excess of electrons with one spin over those with the other, or 2S. Where S² is well over S(S + 1), the determinant mixes several spin states, and its spin needn't be the true ground state's. Other methods' spins are given where their lowest configuration's differs. A dipole is positive if the second atom's end is. The next configuration's energy is over the lowest's, and is given only where one that was run lies within 1 eV. It has to differ in its numbers of σ, π, δ or φ electrons, or of doubly filled orbitals.", "values": [{"distance_Å": 0.2, "screening": 0.263, "electrons": "21 σ, 20 π, 4 δ", "spin": 1, "S²": 0.75, "highest_filled_level_eV": -4.13, "dipole_D": 0.92, "starts_tried": 8}, {"distance_Å": 0.25, "screening": 0.206, "electrons": "21 σ, 20 π, 4 δ", "spin": 1, "S²": 0.75, "highest_filled_level_eV": -4.03, "dipole_D": 0.63, "starts_tried": 9}, {"distance_Å": 0.3, "screening": 0.16, "electrons": "20 σ, 21 π, 4 δ", "spin": 3, "S²": 3.76, "highest_filled_level_eV": -3.72, "dipole_D": -4.14, "next_configuration_eV": 0.17, "starts_tried": 15}, {"distance_Å": 0.35, "screening": 0.125, "electrons": "20 σ, 21 π, 4 δ", "spin": 1, "S²": 0.76, "highest_filled_level_eV": -2.42, "dipole_D": -3.07, "starts_tried": 9}, {"distance_Å": 0.4, "screening": 0.0993, "electrons": "20 σ, 21 π, 4 δ", "spin": 1, "S²": 0.76, "highest_filled_level_eV": -2.2, "dipole_D": -2.97, "starts_tried": 9}, {"distance_Å": 0.45, "screening": 0.0804, "electrons": "20 σ, 21 π, 4 δ", "spin": 1, "S²": 0.76, "highest_filled_level_eV": -2.05, "dipole_D": -2.83, "next_configuration_eV": 0.81, "starts_tried": 8}, {"distance_Å": 0.5, "screening": 0.0664, "electrons": "21 σ, 20 π, 4 δ", "spin": 1, "S²": 0.75, "highest_filled_level_eV": -2.09, "dipole_D": -1.68, "next_configuration_eV": 0.25, "starts_tried": 6}, {"distance_Å": 0.6, "screening": 0.0446, "electrons": "21 σ, 20 π, 4 δ", "spin": 1, "S²": 0.75, "highest_filled_level_eV": -5.67, "dipole_D": 1.3, "starts_tried": 6}, {"distance_Å": 0.7, "screening": 0.0283, "electrons": "21 σ, 20 π, 4 δ", "spin": 1, "S²": 0.76, "highest_filled_level_eV": -5.76, "dipole_D": 0.58, "starts_tried": 6}, {"distance_Å": 0.8, "screening": 0.0182, "electrons": "21 σ, 20 π, 4 δ", "spin": 1, "S²": 0.76, "highest_filled_level_eV": -5.88, "dipole_D": 0.62, "starts_tried": 6}, {"distance_Å": 0.9, "screening": 0.0121, "electrons": "21 σ, 20 π, 4 δ", "spin": 1, "S²": 0.76, "highest_filled_level_eV": -6.28, "dipole_D": 1.26, "starts_tried": 6}, {"distance_Å": 1.0, "screening": 0.00822, "electrons": "21 σ, 20 π, 4 δ", "spin": 1, "S²": 0.76, "highest_filled_level_eV": -6.11, "dipole_D": 1.97, "next_configuration_eV": 0.47, "starts_tried": 6}, {"distance_Å": 1.1, "screening": 0.00558, "electrons": "22 σ, 19 π, 4 δ", "spin": 1, "S²": 0.75, "highest_filled_level_eV": -5.89, "dipole_D": 1.71, "next_configuration_eV": 0.39, "starts_tried": 10}, {"distance_Å": 1.2, "screening": 0.00362, "electrons": "22 σ, 19 π, 4 δ", "spin": 1, "S²": 0.76, "highest_filled_level_eV": -5.56, "dipole_D": 2.0, "next_configuration_eV": 0.89, "starts_tried": 10}, {"distance_Å": 1.3, "screening": 0.00218, "electrons": "22 σ, 19 π, 4 δ", "spin": 1, "S²": 0.76, "highest_filled_level_eV": -5.35, "dipole_D": 2.16, "starts_tried": 11}, {"distance_Å": 1.4, "screening": 0.00111, "electrons": "22 σ, 19 π, 4 δ", "spin": 1, "S²": 0.76, "highest_filled_level_eV": -5.21, "dipole_D": 2.31, "next_configuration_eV": 0.92, "starts_tried": 14}, {"distance_Å": 1.5, "screening": 0.000333, "electrons": "22 σ, 19 π, 4 δ", "spin": 1, "S²": 0.76, "highest_filled_level_eV": -5.14, "dipole_D": 2.51, "next_configuration_eV": 0.57, "starts_tried": 14}, {"distance_Å": 1.6, "screening": -0.000217, "electrons": "22 σ, 19 π, 4 δ", "spin": 1, "S²": 0.77, "highest_filled_level_eV": -5.12, "dipole_D": 2.75, "next_configuration_eV": 0.32, "starts_tried": 18}, {"distance_Å": 1.8, "screening": -0.000855, "electrons": "22 σ, 19 π, 4 δ", "spin": 1, "S²": 0.79, "highest_filled_level_eV": -5.0, "dipole_D": 3.33, "spin_in_other_methods": {"Hartree–Fock": 3}, "next_configuration_eV": 0.06, "starts_tried": 18}]}, "convergence_with_the_basis": [{"distance_Å": 0.35, "r²SCAN_eV": {"double_zeta": 2482.8, "triple_zeta": 2453.4, "quadruple_zeta": 2451.5}, "triple_over_quadruple_in_%": 0.1}, {"distance_Å": 0.7, "r²SCAN_eV": {"double_zeta": 281.0, "triple_zeta": 277.1, "quadruple_zeta": 276.9}, "triple_over_quadruple_in_%": 0.1}, {"distance_Å": 1.1, "r²SCAN_eV": {"double_zeta": 35.82, "triple_zeta": 34.76, "quadruple_zeta": 34.66}, "triple_over_quadruple_in_%": 0.3}, {"distance_Å": 1.5, "r²SCAN_eV": {"double_zeta": 1.748, "triple_zeta": 1.522, "quadruple_zeta": 1.513}, "triple_over_quadruple_in_%": 0.6}], "against_VASP": {"about": "How close VASP's PAW files can come. These are other runs than those above: r²SCAN without spin and with Fermi smearing of 0.3 eV, for the pair and its atoms, so that both codes treat spin and occupations alike. The values are free energies. VASP had its PBE-made files, a cubic box of 11 Å and the stated cutoff. Its error is against PySCF with all electrons, and includes those of its frozen cores, its overlapping spheres, its cutoff and its box, and that of PySCF's basis. The box's reached 3.5% in tests with Cs, at 3 eV. VASP's error is given as a percentage only where the all-electron repulsion is over 3 eV. A null is a run that didn't converge or finish, as VASP's may not where its spheres overlap far.", "values": [{"distance_Å": 0.8, "all_electrons_eV": 155.7, "VASP_eV": {"Cl and Ni at 400 eV": 122.0, "Cl and Ni_pv at 400 eV": 127.4, "Cl_h and Ni_sv_GW at 900 eV": 110.9}, "error_in_%": {"Cl and Ni at 400 eV": -21.7, "Cl and Ni_pv at 400 eV": -18.2, "Cl_h and Ni_sv_GW at 900 eV": -28.8}}, {"distance_Å": 0.9, "all_electrons_eV": 91.8, "VASP_eV": {"Cl and Ni at 400 eV": 79.87, "Cl and Ni_pv at 400 eV": 76.1, "Cl_h and Ni_sv_GW at 900 eV": 70.88}, "error_in_%": {"Cl and Ni at 400 eV": -13.0, "Cl and Ni_pv at 400 eV": -17.1, "Cl_h and Ni_sv_GW at 900 eV": -22.8}}, {"distance_Å": 1.0, "all_electrons_eV": 56.1, "VASP_eV": {"Cl and Ni at 400 eV": 53.91, "Cl and Ni_pv at 400 eV": 48.21, "Cl_h and Ni_sv_GW at 900 eV": 47.76}, "error_in_%": {"Cl and Ni at 400 eV": -3.9, "Cl and Ni_pv at 400 eV": -14.1, "Cl_h and Ni_sv_GW at 900 eV": -14.9}}, {"distance_Å": 1.1, "all_electrons_eV": 34.31, "VASP_eV": {"Cl and Ni at 400 eV": 36.08, "Cl and Ni_pv at 400 eV": 31.23, "Cl_h and Ni_sv_GW at 900 eV": 31.85}, "error_in_%": {"Cl and Ni at 400 eV": 5.2, "Cl and Ni_pv at 400 eV": -9.0, "Cl_h and Ni_sv_GW at 900 eV": -7.2}}, {"distance_Å": 1.2, "all_electrons_eV": 20.28, "VASP_eV": {"Cl and Ni at 400 eV": 22.46, "Cl and Ni_pv at 400 eV": 19.49, "Cl_h and Ni_sv_GW at 900 eV": 19.83}, "error_in_%": {"Cl and Ni at 400 eV": 10.8, "Cl and Ni_pv at 400 eV": -3.9, "Cl_h and Ni_sv_GW at 900 eV": -2.2}}, {"distance_Å": 1.3, "all_electrons_eV": 11.08, "VASP_eV": {"Cl and Ni at 400 eV": 12.51, "Cl and Ni_pv at 400 eV": 11.14, "Cl_h and Ni_sv_GW at 900 eV": 11.06}, "error_in_%": {"Cl and Ni at 400 eV": 12.9, "Cl and Ni_pv at 400 eV": 0.5, "Cl_h and Ni_sv_GW at 900 eV": -0.2}}, {"distance_Å": 1.4, "all_electrons_eV": 5.055, "VASP_eV": {"Cl and Ni at 400 eV": 5.819, "Cl and Ni_pv at 400 eV": 5.258, "Cl_h and Ni_sv_GW at 900 eV": 5.063}, "error_in_%": {"Cl and Ni at 400 eV": 15.1, "Cl and Ni_pv at 400 eV": 4.0, "Cl_h and Ni_sv_GW at 900 eV": 0.2}}, {"distance_Å": 1.5, "all_electrons_eV": 1.178, "VASP_eV": {"Cl and Ni at 400 eV": 1.54, "Cl and Ni_pv at 400 eV": 1.295, "Cl_h and Ni_sv_GW at 900 eV": 1.177}}, {"distance_Å": 1.6, "all_electrons_eV": -1.252, "VASP_eV": {"Cl and Ni at 400 eV": -1.095, "Cl and Ni_pv at 400 eV": -1.214, "Cl_h and Ni_sv_GW at 900 eV": -1.253}}, {"distance_Å": 1.8, "all_electrons_eV": -3.531, "VASP_eV": {"Cl and Ni at 400 eV": -3.495, "Cl and Ni_pv at 400 eV": -3.524, "Cl_h and Ni_sv_GW at 900 eV": -3.528}}, {"distance_Å": 2.0, "all_electrons_eV": -4.054, "VASP_eV": {"Cl and Ni at 400 eV": -4.029, "Cl and Ni_pv at 400 eV": -4.043, "Cl_h and Ni_sv_GW at 900 eV": -4.048}}]}, "notes_on_the_results": {"doubts": ["The free Ni atom was run several times, for different pairs, and ended in determinants within 0.001 eV of each other, which differ in how its open shell is filled. Their highest filled levels run from -5.02 to -4.99 eV, so that level is unsure by 0.6%."]}, "run_times": ["a free atom's levels in PySCF, in r²SCAN and then Hartree–Fock, to choose its frozen core, 2 runs (1 atoms): 2 to 14 s each on 16 vCPUs (AMD EPYC).", "all-electron runs of a free atom in PySCF: a search of its configurations in r²SCAN, and then LDA, PBE0, ωB97M-V, Hartree–Fock, MP2 and CCSD(T), 2 runs (1 atoms): 9 to 123 s each on 16 vCPUs (AMD EPYC, Intel Xeon).", "all-electron runs of the pair at each distance in PySCF: a search of its configurations in r²SCAN, and then LDA, PBE0, ωB97M-V, Hartree–Fock, MP2 and CCSD(T) (2 atoms): 1,945 s on 32 vCPUs (AMD EPYC).", "a search of the pair's configurations, in all-electron Hartree–Fock in PySCF (2 atoms): 603 s on 16 vCPUs (AMD EPYC).", "all-electron runs of a free atom in PySCF, from each high-spin filling of its s and d orbitals: r²SCAN, LDA, PBE0, ωB97M-V, Hartree–Fock, MP2 and CCSD(T) (1 atoms): 142 s on 16 vCPUs (AMD EPYC).", "all-electron r²SCAN single points without spin in PySCF, of the pair and its atoms (2 atoms): 148 s on 16 vCPUs (Intel Xeon)."]}